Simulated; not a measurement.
{"formula": "Mg3ZnO4", "space_group": "Pmmm", "property": "dielectric response", "method": {"name": "r²SCAN perturbation theory, at 0 K", "program": "dft", "known_error": "In our tests against measurements, in r²SCAN, electronic permittivities of main-group and closed-shell compounds were typically 4% too high (65 crystals), and static ones under 20 were 4% off (85, mostly measured at room temperature)."}, "notes": ["The indices and the reflectance, at normal incidence, hold well below the gap and above the vibrations, and the polarisability is by Clausius and Mossotti's relation. A single permittivity is a mean over directions, and the single index and the reflectance follow from the mean electronic permittivity. The principal indices are listed lowest first, and the birefringence is their spread.", "Tensors have x along a and y in the plane of a and b, and a Born tensor is that of the atom at its site's listed position, with a row for each direction of the field. An element's sites are numbered in the structure's order.", "The listed frequencies are harmonic, at Γ and transverse, with each degenerate set given once. Stability away from Γ wasn't calculated.", "The remaining notes are on the crystal's structure and ground state.", "The gap in r²SCAN is typically 20 to 30% too narrow, by our tests."], "values": {"static_permittivity": 12.3, "electronic_permittivity": 3.38, "ionic_permittivity": 8.97, "refractive_index": 1.84, "principal_refractive_indices": [1.828, 1.834, 1.85], "birefringence": 0.022, "reflectance_below_the_gap": 0.087, "electronic_polarisability_Å3_per_formula_unit": 7.94, "static_permittivity_tensor": [[13.0, 0, 0], [0, 12.2, 0], [0, 0, 11.9]], "electronic_permittivity_tensor": [[3.36, 0, 0], [0, 3.42, 0], [0, 0, 3.34]], "born_charges_e": [{"site": "Mg1", "mean": 2.06, "tensor": [[2.0, 0, 0], [0, 1.97, 0], [0, 0, 2.22]]}, {"site": "Mg2", "mean": 2.0, "tensor": [[2.0, 0, 0], [0, 2.01, 0], [0, 0, 1.99]]}, {"site": "Zn", "mean": 2.25, "tensor": [[2.33, 0, 0], [0, 2.36, 0], [0, 0, 2.07]]}, {"site": "O1", "mean": -2.03, "tensor": [[-2.0, 0, 0], [0, -2.0, 0], [0, 0, -2.08]]}, {"site": "O2", "mean": -2.05, "tensor": [[-1.9, 0, 0], [0, -2.44, 0], [0, 0, -1.82]]}, {"site": "O3", "mean": -2.12, "tensor": [[-2.21, 0, 0], [0, -1.95, 0], [0, 0, -2.19]]}], "infrared_active_frequencies_cm-1": [152, 208, 217, 279, 337, 353, 364, 382, 390, 402, 433, 434, 445, 536, 556], "permittivity_that_each_adds": [0.77, 0.4, 0.31, 0.04, 1.02, 0.45, 2.04, 1.96, 1.49, 0.44, 0.0, 0.0, 0.02, 0.01, 0.02], "other_optical_frequencies_cm-1": [255, 308, 337, 408, 443, 585], "highest_polar_longitudinal_frequency_cm-1": 687}, "structure": {"cell": {"a": 2.988, "b": 4.219, "c": 5.968}, "sites": [["Mg", "1a", 0, 0, 0], ["Mg", "2t", 0.5, 0.5, 0.2501], ["Zn", "1c", 0, 0, 0.5], ["O", "1e", 0, 0.5, 0], ["O", "1g", 0, 0.5, 0.5], ["O", "2s", 0.5, 0, 0.2447]], "relaxed_in": "r²SCAN", "starting_structure": "a calculated one from the Alexandria database"}, "ground_state": {"method": "r²SCAN", "program": "dft", "energy_above_hull_meV_per_atom": 23, "magnetic_order": "none"}, "notes_on_the_results": {"notes": ["Of the 8.97 that the ions add to the mean permittivity, 2.04 comes from the vibration at 364 cm⁻¹ (kinetic energy 51% O and 48% Mg), 1.96 from that at 382 cm⁻¹ (60% O and 40% Mg) and 1.49 from that at 390 cm⁻¹ (57% Mg and 41% O). The lowest vibration that adds 0.1 or more is at 152 cm⁻¹ (67% Zn, 20% Mg and 13% O), and adds 0.77. The polar vibrations' mean frequency, weighted by what each adds and taken over inverse squares, is 294 cm⁻¹.", "The lowest optical vibration's kinetic energy is 67% Zn, 20% Mg and 13% O, and the highest one's 74% O and 26% Mg.", "The structure's symmetry forbids piezoelectricity."]}, "run_times": {"this_property": ["r²SCAN DFPT Γ-point phonons, permittivity and Born charges with their ground state (8 atoms, 120 k-points, further k-points of its own for the field's response): 13 s on 16 vCPUs (AMD EPYC)."]}}